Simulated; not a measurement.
{"formula": "TaV2Ir", "space_group": "P4_2/mmc", "property": "optical response and colour of a metal", "method": {"name": "r²SCAN", "program": "dft", "known_error": "In our tests on 21 metals, its reflectance near 633 nm missed the measured one by 4 percentage points in the median, but by 19 to 28 in copper, TiN and AuAl₂, and in an earlier test by 38 in VN."}, "notes": ["The spectrum is that of independent particles, without local fields or spin–orbit coupling. The free electrons' damping isn't calculated, but taken as 0.1 eV. The transitions between bands are smeared by 0.1 eV, and their lifetimes, which would smooth peaks and dips, are left out.", "A reflectance is a flat surface's at normal incidence, and the colour is that of its mirror reflection in daylight. They and ε are means over polarisations. The film is free-standing and has that mean ε, and the sunlight is AM1.5G. The sphere is far smaller than the wavelength, and a value for a range is a mean over photon energy.", "The lowest plasmon is taken as the first energy at which ε₁ rises through zero with an ε₂ under 2, or under 5 if that zero is sharp. The strongest peak of energy loss can lie far higher. Over 8 eV ε₁ often grazes zero, so the plasmon can be many eV wide, and another zero could have counted. Its energy hasn't been tested against measurement."], "structure": {"cell": {"a": 4.854, "c": 5.018}, "sites": [["Ta", "2e", 0, 0, 0.25], ["V", "4k", 0.2517, 0.5, 0.5], ["Ir", "2c", 0, 0.5, 0]], "relaxed_in": "r²SCAN", "starting_structure": "a calculated one from the Open Quantum Materials Database"}, "values": {"unscreened_plasma_energy_of_free_electrons_eV": 3.72, "polarisation_of_plasmon_and_onset": "none, as they are those of the mean ε", "lowest_plasmon_eV": 10.6, "interband_onset_eV": null, "reflectance_percent": {"450 nm": 63, "550 nm": 66, "633 nm": 67, "650 nm": 67}, "permittivity_at_633_nm": {"ε1": -4.8, "ε2": 41}, "interband_ε2": {"0.5 eV": 90, "0.75 eV": 82, "1 eV": 55, "1.25 eV": 46, "1.5 eV": 44, "2 eV": 39, "3 eV": 17, "5 eV": 11}, "plasmonic_quality_−ε1/ε2_at_633_nm": 0.12, "colour_CIELAB": {"L*": 85, "a*": -1, "b*": 2, "C*": 3}, "sunlight_absorbed_by_an_opaque_piece_percent": 34, "daylight_through_a_10_nm_film_percent": 11, "width_of_hyperbolic_range_eV": 0.0, "absorption_of_a_small_sphere_in_water_um2_per_um3": {"400 to 700 nm": 10, "700 to 1350 nm": 2.9}, "mean_interband_ε2_from_800_to_2500_nm": 61}, "ground_state": {"method": "r²SCAN", "program": "dft", "energy_above_hull_meV_per_atom": 83, "magnetic_order": "none"}, "notes_on_the_results": {"notes": ["The mean ε₁ first rises through zero at 0.39 eV, but with an ε₂ of 117 that is too damped to count as a plasmon. The lowest zero that is sharp, or has little loss, is the plasmon at 10.60 eV.", "The mean ε₂ of the transitions between bands is already over 1 at 0.3 eV, the lowest energy that is looked at, so no onset is given. A clear window, in which it stays under 1 just above the plasmon, is looked for only where the plasmon lies under 5 eV.", "At 633 nm, by axis, ε is −7.4 + 39i across c and 0.40 + 44i along c.", "The absorption of a small sphere of it in water has no strong, clear peak between 0.5 and 5 eV, but rises to 46 μm² per μm³ by 5 eV. The sphere's plasmon needs ε₁ near −3.5 and a small ε₂.", "From 0.57 eV to 0.93 eV, ε₁ is negative for one polarisation and positive for another, and that is the widest of several such stretches. But to count as hyperbolic it has to be larger in size than ε₂ in both, and no such range is 0.05 eV wide. Within that stretch it comes nearest at 0.79 eV, where ε is 16 + 81i across c and −16 + 85i along c."]}, "run_times": {"this_property": ["r²SCAN single point with independent-particle optics (8 atoms, 490 k-points, 245-point k-mesh for the optics, 135 bands, k·p interpolation between the k-points): 80 s on 4 vCPUs (Intel Xeon)."]}}